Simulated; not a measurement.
{"formula": "CaZnSi2N4", "space_group": "I-4", "property": "refractive index and optical absorption", "method": {"name": "r²SCAN by independent particles, moved to HSE06's gap, without excitons, local fields, phonons or spin–orbit coupling", "program": "dft", "known_error": "In our tests on 54 crystals with direct gaps over 1.2 eV, it missed the refractive index measured below the gap by 3% on average, while Abbe numbers were about a quarter too high, and absorption near the edge was often only half the measured."}, "notes": ["The remaining notes are on the crystal's structure and ground state.", "The gap in r²SCAN is typically 20 to 30% too narrow, by our tests."], "structure": {"cell": {"a": 4.848, "c": 7.637}, "sites": [["Ca", "2a", 0, 0, 0], ["Zn", "2c", 0, 0.5, 0.25], ["Si", "2b", 0, 0, 0.5], ["Si", "2d", 0, 0.5, 0.75], ["N", "8g", 0.168, 0.2344, 0.6351]], "relaxed_in": "r²SCAN", "starting_structure": "a calculated one from the Open Quantum Materials Database"}, "values": {"refractive_index_at_long_wavelengths": 2.14, "electronic_permittivity": 4.57, "refractive_index_at_589_nm": 2.19, "refractive_index_at_589_nm_by_polarisation": {"across c": 2.2, "along c": 2.16}, "birefringence_at_long_wavelengths": 0.038, "birefringence_at_589_nm": 0.038, "abbe_number": 33, "onset_of_direct_absorption_at_1_per_μm_eV": 4.61, "onset_above_band_gap_eV": 0.47, "onset_of_direct_absorption_at_10_per_μm_eV": 5.63, "direct_absorption_at_589_nm_per_μm": 0, "efficiency_of_an_ideal_solar_cell_0.5_μm_thick_by_direct_absorption_percent": 0.0}, "ground_state": {"method": "r²SCAN", "program": "dft", "energy_above_hull_meV_per_atom": 89, "magnetic_order": "none"}, "notes_on_the_results": {"notes": ["Every transition is moved up by 0.95 eV, which makes the least direct gap 4.51 eV, as in HSE06. The band gap in HSE06 is 4.13 eV, and without phonons nothing is absorbed between the two.", "The transition across r²SCAN's least direct gap, at Γ, is allowed: its Kane energy 2|p|²/m is 1.40 eV, as a mean over polarisations (2.1 across c and 0.00 along c). That is summed over the 2 transitions within about 0.03 eV of the lowest.", "The polarisations' onsets lie close together: their spread, from where one reaches 1 per μm to where all do, is 0.07 eV.", "Up to 12 eV, the mean ε₂, smoothed by 0.1 eV, has a peak of 7.5 at 7.1 eV.", "The onsets share the error of HSE06's gap. In our tests on crystals other than halides to which it gave 4 to 6 eV, HSE06 missed 14 measured band gaps by 0.4 eV on average, nearly always too narrow, and 28 edges of absorption by as much, either way."]}, "run_times": {"this_property": ["HSE06 single point (8 atoms, 4×4×4 k-mesh): 8 s on 16 vCPUs (AMD EPYC).", "r²SCAN single point with independent-particle optics (8 atoms, 6×6×6 k-mesh, 52 bands, k·p interpolation between the k-points): 26 s on 4 vCPUs (AMD EPYC).", "r²SCAN single point with independent-particle optics (8 atoms, 6×6×6 k-mesh, 1 k-point for the optics, 19 empty bands): 11 s on 4 vCPUs (AMD EPYC).", "Together these used 4.6 vCPU-minutes."]}}